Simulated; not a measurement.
{"formula": "Sr2AuN", "space_group": "R3m", "property": "elastic stiffness", "method": {"name": "r²SCAN, from the stresses under strains of about 1% with the atoms relaxed, at 0 K", "program": "dft", "known_error": "In our tests of r²SCAN on semiconductors and insulators without moments, the bulk modulus was typically 6% from the measured one (167 crystals), and the shear modulus 4%, mostly too high (57)."}, "notes": ["The constants are the independent ones, in Voigt's notation, with x along a and y in the plane of a and b.", "The first three moduli are a polycrystal's, as Hill's means of Reuss's and Voigt's bounds, and they give the sound speeds and the Debye temperature. The hydrostatic bulk modulus is a single crystal's, in the limit of zero pressure. The minimum conductivity is Cahill's estimate of what vibrations alone would carry in the same solid fully disordered, at high temperature, and isn't the crystal's.", "An elastically stable crystal can still have unstable vibrations.", "The values leave out spin–orbit coupling."], "caution": "The crystal's structure or ground state is in some doubt; see the notes after the results.", "structure": {"cell": {"a": 3.865, "c": 22.417}, "sites": [["Sr", "3a", 0, 0, 0], ["Sr", "3a", 0, 0, 0.212], ["Au", "3a", 0, 0, 0.439], ["N", "3a", 0, 0, 0.6055]], "relaxed_in": "r²SCAN", "starting_structure": "a calculated one from the Alexandria database"}, "values": {"bulk_modulus_GPa": 48.0, "shear_modulus_GPa": 24.9, "young_modulus_GPa": 63.7, "poisson_ratio": 0.28, "elastically_stable": true, "elastic_constants_GPa": {"C11": 78.0, "C12": 34.0, "C13": 29.3, "C33": 91.4, "C44": 25.8, "C14": 0.4}, "density_g_per_cm3": 6.63, "hydrostatic_bulk_modulus_GPa": 48.0, "bulk_modulus_bounds_GPa": [48.0, 48.0], "shear_modulus_bounds_GPa": [24.7, 25.0], "universal_anisotropy_index": 0.06, "bulk_over_shear_modulus": 1.93, "young_moduli_along_x_y_z_GPa": [59.8, 59.8, 76.1], "linear_compressibilities_along_x_y_z_per_TPa": [7.29, 7.29, 6.27], "longitudinal_sound_speed_km_per_s": 3.5, "transverse_sound_speed_km_per_s": 1.94, "mean_sound_speed_km_per_s": 2.16, "debye_temperature_K": 222, "minimum_lattice_thermal_conductivity_W_per_m_K": 0.49}, "ground_state": {"method": "r²SCAN", "program": "dft", "energy_above_hull_meV_per_atom": 15, "magnetic_order": "none"}, "notes_on_the_results": {"notes": ["The remaining notes are on the crystal's structure and ground state.", "Another structure of this formula, a measured one (COD 1510242) in space group Cmcm, lies 12 meV per atom below the crystal.", "At its size, the gap in r²SCAN is typically 20 to 40% too narrow, by our tests, and can be under half the real one."]}, "run_times": {"this_property": ["r²SCAN relaxation in a fixed cell for the elastic constants, 4 runs (4 atoms, 578 k-points, 3 steps): 6 to 20 s each on 16 vCPUs, summing to 45 s."]}}